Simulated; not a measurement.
{"formula": "C14H14OSe", "space_group": "P-1", "property": "Bader charges", "method": {"name": "r²SCAN+rVV10, with Bader's analysis of the density", "program": "our DFT code", "known_error": "In our tests on over 100 crystals, our DFT code's and VASP's mean charges of an element differed by 0.01 e in the median, and by about 0.3 e at most, in perchlorates, where our DFT code's match a calculation with all the electrons."}, "notes": ["Sites are numbered by element in the order of the structure's list, and are given only where an element's atoms differ by 0.05 e or more.", "A Bader charge is not an oxidation state: in a salt it's usually smaller, and in an alloy it also counts how the atoms share the space.", "Our own script averages the atoms' charges, and gives any maximum of the density on a bond between two like atoms of a non-metal or metalloid to those atoms.", "The remaining notes are on the crystal's structure and ground state.", "In a crystal of molecules, the gap in r²SCAN+rVV10 was typically 35 to 45% narrower than by G₀W₀ in our tests."], "structure": {"cell": {"a": 7.071, "b": 7.818, "c": 10.988, "alpha": 84.32, "beta": 72.65, "gamma": 85.31}, "sites": [["C", "2i", -0.0059, 0.3685, 0.3039], ["C", "2i", -0.0015, 0.683, 0.2359], ["C", "2i", 0.0696, 0.2203, 0.3604], ["C", "2i", 0.0747, 0.5275, 0.3017], ["C", "2i", 0.1715, 0.643, 0.7536], ["C", "2i", 0.2179, 0.2297, 0.419], ["C", "2i", 0.2244, 0.5347, 0.3607], ["C", "2i", 0.2309, 0.1226, 0.0315], ["C", "2i", 0.2801, 0.0046, 0.9386], ["C", "2i", 0.2939, 0.3872, 0.4193], ["C", "2i", 0.3174, 0.2808, 0.0048], ["C", "2i", 0.414, 0.0446, 0.8198], ["C", "2i", 0.451, 0.3226, 0.886], ["C", "2i", 0.5021, 0.7957, 0.2065], ["H", "2i", 0.0261, 0.3474, 0.8529], ["H", "2i", 0.0775, 0.9727, 0.3787], ["H", "2i", 0.1, 0.7867, 0.2138], ["H", "2i", 0.1212, 0.6201, 0.858], ["H", "2i", 0.1449, 0.2676, 0.7042], ["H", "2i", 0.1267, 0.0909, 0.1242], ["H", "2i", 0.2329, 0.7693, 0.73], ["H", "2i", 0.2148, 0.8803, 0.9589], ["H", "2i", 0.2699, 0.1148, 0.4661], ["H", "2i", 0.2902, 0.5454, 0.719], ["H", "2i", 0.28, 0.3727, 0.0773], ["H", "2i", 0.4071, 0.3946, 0.4665], ["H", "2i", 0.4538, 0.9514, 0.7481], ["H", "2i", 0.4843, 0.5528, 0.1351], ["O", "2i", 0.0088, 0.9317, 0.6427], ["Se", "2i", 0.3297, 0.747, 0.3766]], "relaxed_in": "r²SCAN+rVV10", "starting_structure": "a measured one from the Crystallography Open Database"}, "values": {"mean_charges_e": {"C": -0.02, "H": 0.08, "O": -1.2, "Se": 0.24}, "charges_of_unlike_sites_e": {"C1": 0.01, "C2": -0.02, "C3": 0.51, "C4": 0.01, "C5": -0.02, "C6": -0.04, "C7": -0.24, "C8": -0.04, "C9": -0.02, "C10": -0.01, "C11": -0.04, "C12": -0.02, "C13": -0.02, "C14": -0.27, "H1": 0.03, "H2": 0.59, "H3": 0.03, "H4": 0.02, "H5": 0.04, "H6": 0.07, "H7": 0.04, "H8": 0.05, "H9": 0.06, "H10": 0.03, "H11": 0.05, "H12": 0.06, "H13": 0.05, "H14": 0.06}, "mean_basin_volumes_Å3": {"C": 10.5, "H": 6.3, "O": 15.8, "Se": 27.5}}, "ground_state": {"method": "r²SCAN+rVV10", "program": "our DFT code", "energy_above_hull_meV_per_atom": 158, "magnetic_order": "none"}, "notes_on_the_results": {"notes": ["The basins leave out 3% of the cell, where the density is under 0.001 electrons per bohr³."]}, "run_times": {"this_property": ["Our DFT code, r²SCAN+rVV10 single point with Bader charges (60 atoms, 84 k-points): 34 s on 16 vCPUs (AMD EPYC)."]}}